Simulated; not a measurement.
{"material": "amorphous SiO₂/largely crystalline HfO₂ with an oxide layer of 50% Hg and 50% Yb", "family": "dipole layers between amorphous silica and largely crystalline hafnia", "design": {"dopant": "Yb", "codopant": "Hg", "share": 50}, "added_cations_1e14_per_cm2": {"Hg": 3.63, "Yb": 3.63}, "method": "Learned potentials made this structure. NEP89 quenched the two films, and PET-MAD relaxed them, and then, with every mass set to 25 u, melted the middle of the stack at 5000 K, held it at 3200 K for 4.5 ps, cooled it to 1400 K in 9 ps and then to 100 K, and relaxed it. r²SCAN in VASP at 420 eV (PAW, Γ point, dipole correction) then relaxed it for up to 12 steps, towards 0.12 eV/Å. Atoms tagged 0 stayed where the potentials put them, and those tagged 2 moved as one body. A threshold shift is the vacuum step of a blank, which is the same stack with a layer of HfO₂, less this stack's. The learned potential is poor for open 4f shells, so it melted Lu in place of Yb, and only the DFT relaxation tells the two apart. There Yb is trivalent, with its 4f electrons held in the core, so their levels are left out of the gap. Our DFT code has no PAW file of Eu, Gd or Yb with 4f in the core, so VASP calculated these cells. The undoped ones are our DFT code's.", "check_against_measurements": "This method missed its check: for six elements, differences between mean shifts were 0.32 V off, where 0.25 was allowed and predicting no change gives 0.44. That supports a large change's direction, and not its size. The other quantities are unchecked. No measured shift was compared for Hg. No measured shift was compared for Yb.", "limits": "There is no silicon channel, gate metal or fixed charge, and the layer was put at the interface by hand. The potentials have no explicit long-range electrostatics. PET-MAD's energies favour large dipoles more than r²SCAN's do, so it probably exaggerates differences between layers. The slab's free faces can set its gap. The melt's height is fixed by an assumed volume for each oxide, which the added thickness mostly repeats.", "note": "This is one small glass. Its step scatters from glass to glass by 0.6 to 1.2 V, depending on the layer, so only the mean of many is a prediction. A state's shares are of its weight inside VASP's PAW spheres, and another division would give other shares.", "zero_of_the_shifts": "The blank only adds HfO₂ to HfO₂, which should shift nothing, yet its vacuum step lies 0.26 ± 0.05 V from that of the stack with no layer, for an unknown cause. So the zero of these shifts is unsure by about that much, and those from the blank were mostly more negative than the measured ones.", "r2SCAN": {"vacuum_step_hafnia_less_silica_eV": -0.97, "slab_gap_eV": 2.287, "highest_filled_state_shares": {"O": 0.94, "Si": 0.0, "Hf": 0.06, "Yb": 0.0, "Hg": 0.0}, "lowest_empty_state_shares": {"O": 0.39, "Si": 0.01, "Hf": 0.07, "Yb": 0.05, "Hg": 0.48}, "threshold_shift_V": -1.416, "largest_force_left_eV_per_angstrom": 0.184, "dopants": {"Hg": {"effective_coordination_number": 2.9, "oxygen_bond_angstrom": 2.162, "share_of_its_oxygens_on_Si": 0.73, "share_of_its_oxygens_on_Hf": 0.27}, "Yb": {"effective_coordination_number": 4.71, "oxygen_bond_angstrom": 2.153, "share_of_its_oxygens_on_Si": 0.55, "share_of_its_oxygens_on_Hf": 0.6}}, "Si_O_Si_bridges": 40, "oxygens_on_one_Si": 16, "O_O_bonds": 0}, "structure_from_the_learned_potentials": {"cell_angstrom": [10.5, 10.5, 29.0], "elements": "O Si Si Si O O O Si O O O Si Si O Si O Si Si Si O Si O O Si O O O Si Si O O O O O Si O O Si O O Si O O O O Si O O Si O O O O Si O Si O O O Si Si O O Si O O O O O O O O Hf O O Hf O O O O Hf O O Hf Hf O Hf O O O Hf O Hf O O O O O Hf O Hf O O O Hf O O Hf O O Hf Hf O O Hf O O O O Hf Hf O O O O Hf O Hf O O Hf O O O Hf O O O Hf O Hf O O Hf O O Yb O Hg O O O Yb O Hg O Yb O Yb O Hg Hg", "tags": "111000111110010001101110010110011100010110000011001010110000011100100001212122111212211222111112212121112212111121222211221111222212112222221121111111111111111111", "positions_angstrom": [[4.024, 5.935, 11.664], [4.34, 4.378, 11.29], [6.416, 7.373, 9.114], [1.159, 3.825, 5.921], [6.919, 7.622, 5.936], [6.469, 1.469, 6.158], [10.318, 4.1, 9.816], [9.285, 3.553, 10.925], [1.261, 3.177, 14.529], [7.543, 0.457, 11.289], [3.925, 9.985, 11.158], [8.874, 3.632, 6.246], [10.361, 4.846, 8.421], [10.36, 7.802, 15.336], [3.841, 4.795, 5.724], [1.033, 4.197, 7.507], [7.846, 0.888, 6.835], [8.245, 1.085, 9.941], [4.108, 9.054, 9.854], [4.77, 3.497, 5.326], [7.014, 5.378, 11.538], [9.816, 0.765, 9.993], [1.478, 5.911, 11.152], [8.081, 8.376, 6.82], [1.217, 0.791, 8.157], [8.518, 4.841, 11.569], [1.856, 8.238, 7.338], [2.486, 9.741, 11.925], [0.542, 10.439, 9.392], [8.982, 2.022, 6.54], [10.392, 9.069, 8.79], [5.949, 4.176, 11.391], [5.613, 8.546, 9.864], [6.768, 6.031, 13.032], [2.26, 1.358, 7.055], [3.602, 4.779, 7.324], [3.718, 9.927, 8.548], [7.462, 0.009, 12.882], [2.317, 4.683, 5.132], [8.133, 2.686, 10.169], [0.458, 6.293, 15.079], [7.567, 8.204, 8.38], [1.594, 2.268, 5.906], [10.159, 4.002, 5.294], [4.715, 6.122, 5.403], [6.066, 3.047, 6.209], [2.478, 8.132, 12.336], [3.144, 7.728, 9.921], [0.318, 7.854, 7.814], [0.245, 6.421, 8.587], [1.424, 10.112, 10.74], [8.157, 9.908, 6.279], [7.526, 6.956, 15.609], [4.162, 3.597, 8.266], [10.152, 2.812, 12.033], [2.711, 6.888, 11.268], [7.372, 3.883, 5.684], [3.384, 2.216, 7.867], [7.768, 0.681, 8.421], [3.17, 9.232, 7.172], [5.41, 7.195, 6.413], [3.915, 3.958, 9.802], [6.904, 6.376, 10.277], [6.261, 7.364, 16.452], [5.585, 6.609, 7.928], [2.811, 0.039, 6.278], [2.619, 0.02, 13.31], [9.612, 7.793, 6.693], [8.996, 4.578, 7.569], [4.389, 8.449, 6.481], [5.712, 3.369, 7.78], [2.083, 6.087, 15.187], [4.166, 0.043, 23.439], [2.046, 1.744, 19.944], [5.639, 0.044, 22.054], [2.816, 10.325, 19.631], [2.874, 8.801, 23.811], [8.159, 7.042, 21.86], [6.432, 2.285, 17.375], [6.604, 7.389, 18.064], [0.516, 1.586, 17.937], [8.162, 3.543, 21.861], [6.736, 8.865, 20.16], [4.167, 3.544, 23.442], [6.751, 5.296, 22.346], [10.137, 0.225, 16.45], [9.523, 4.456, 17.767], [5.634, 7.045, 22.052], [0.068, 1.793, 23.862], [0.067, 8.795, 23.865], [2.288, 4.157, 15.956], [4.213, 3.74, 15.613], [4.485, 2.105, 17.136], [3.897, 8.533, 18.793], [6.73, 5.307, 20.255], [2.913, 0.045, 21.854], [5.314, 8.792, 23.867], [7.512, 10.295, 17.989], [9.419, 3.543, 23.442], [0.022, 5.219, 16.249], [1.5, 5.298, 22.34], [1.555, 8.859, 20.274], [7.606, 4.442, 18.021], [1.095, 7.607, 17.86], [1.504, 1.796, 22.339], [0.383, 7.047, 22.049], [0.466, 3.52, 18.773], [6.754, 1.794, 22.347], [4.486, 3.425, 18.968], [7.054, 1.7, 20.16], [5.68, 9.382, 18.416], [6.476, 3.43, 19.291], [5.639, 3.545, 22.055], [9.904, 0.965, 19.382], [1.503, 8.796, 22.338], [0.388, 0.045, 22.048], [0.065, 5.295, 23.865], [5.312, 5.295, 23.868], [3.702, 3.406, 12.429], [2.44, 3.798, 19.397], [9.416, 7.044, 23.442], [8.165, 0.038, 21.862], [4.501, 0.546, 18.591], [9.432, 2.588, 16.918], [2.631, 5.104, 17.77], [8.389, 10.413, 19.815], [2.911, 3.546, 21.858], [9.421, 0.042, 23.441], [8.125, 5.296, 23.816], [8.128, 1.796, 23.817], [0.518, 7.216, 19.716], [2.871, 5.3, 23.811], [4.952, 6.472, 16.159], [8.098, 1.039, 14.073], [6.752, 8.794, 22.345], [2.907, 7.054, 21.856], [0.386, 3.546, 22.05], [2.875, 1.797, 23.81], [4.164, 7.046, 23.44], [5.315, 1.794, 23.868], [7.75, 6.969, 19.708], [1.578, 5.479, 20.217], [8.125, 8.794, 23.818], [0.844, 9.12, 16.555], [10.199, 5.922, 13.717], [2.65, 8.772, 15.882], [8.014, 1.117, 16.388], [1.698, 10.387, 17.983], [10.06, 1.993, 14.136], [2.377, 2.556, 17.306], [9.302, 8.488, 19.744], [5.674, 8.922, 16.331], [3.198, 7.112, 17.265], [8.104, 9.067, 13.082], [5.46, 4.972, 14.419], [5.841, 0.001, 13.288], [8.504, 7.216, 13.838], [9.443, 6.011, 19.158], [4.142, 9.7, 14.693], [4.441, 0.932, 15.622], [1.254, 4.376, 12.571], [4.722, 1.686, 12.834]]}, "structure_after_r2SCAN": {"cell_angstrom": [10.5, 10.5, 29.0], "elements": "O Si Si Si O O O Si O O O Si Si O Si O Si Si Si O Si O O Si O O O Si Si O O O O O Si O O Si O O Si O O O O Si O O Si O O O O Si O Si O O O Si Si O O Si O O O O O O O O Hf O O Hf O O O O Hf O O Hf Hf O Hf O O O Hf O Hf O O O O O Hf O Hf O O O Hf O O Hf O O Hf Hf O O Hf O O O O Hf Hf O O O O Hf O Hf O O Hf O O O Hf O O O Hf O Hf O O Hf O O Yb O Hg O O O Yb O Hg O Yb O Yb O Hg Hg", "tags": "111000111110010001101110010110011100010110000011001010110000011100100001212122111212211222111112212121112212111121222211221111222212112222221121111111111111111111", "positions_angstrom": [[4.007, 6.053, 11.632], [4.316, 4.49, 11.272], [6.418, 7.371, 9.112], [1.159, 3.825, 5.921], [6.919, 7.622, 5.936], [6.469, 1.469, 6.158], [10.335, 4.125, 9.84], [9.3, 3.548, 10.934], [1.237, 3.559, 14.452], [7.368, 0.629, 11.205], [3.872, 10.011, 11.15], [8.874, 3.632, 6.246], [10.361, 4.846, 8.421], [10.267, 8.251, 15.137], [3.841, 4.795, 5.724], [1.033, 4.197, 7.507], [7.846, 0.888, 6.835], [8.203, 1.154, 9.913], [4.095, 9.07, 9.863], [4.77, 3.497, 5.326], [7.054, 5.42, 11.53], [9.761, 0.771, 9.997], [1.464, 5.953, 11.062], [8.081, 8.376, 6.82], [1.217, 0.791, 8.157], [8.52, 4.798, 11.627], [1.856, 8.238, 7.338], [2.409, 9.805, 11.888], [0.491, 10.463, 9.373], [8.982, 2.022, 6.54], [10.392, 9.069, 8.79], [5.92, 4.276, 11.432], [5.586, 8.507, 9.892], [6.808, 6.222, 12.945], [2.26, 1.358, 7.055], [3.602, 4.779, 7.324], [3.718, 9.927, 8.548], [7.288, 0.3, 12.827], [2.317, 4.683, 5.132], [8.156, 2.762, 10.089], [0.404, 6.752, 14.891], [7.567, 8.204, 8.38], [1.594, 2.268, 5.906], [10.159, 4.002, 5.294], [4.715, 6.122, 5.403], [6.066, 3.047, 6.209], [2.399, 8.199, 12.311], [3.09, 7.782, 9.896], [0.318, 7.854, 7.814], [0.245, 6.421, 8.587], [1.374, 10.152, 10.7], [8.157, 9.908, 6.279], [7.412, 7.333, 15.456], [4.162, 3.597, 8.266], [10.154, 2.771, 12.043], [2.665, 6.964, 11.245], [7.372, 3.883, 5.684], [3.384, 2.216, 7.867], [7.768, 0.681, 8.421], [3.17, 9.232, 7.172], [5.41, 7.195, 6.413], [3.938, 4.008, 9.789], [6.99, 6.367, 10.227], [6.123, 7.78, 16.245], [5.585, 6.609, 7.928], [2.811, 0.039, 6.278], [2.445, 0.169, 13.225], [9.612, 7.793, 6.693], [8.996, 4.578, 7.569], [4.389, 8.449, 6.481], [5.712, 3.369, 7.78], [2.02, 6.543, 15.046], [3.982, 0.514, 23.136], [1.863, 2.2, 19.688], [5.454, 0.515, 21.751], [2.646, 10.783, 19.368], [2.689, 9.271, 23.508], [7.974, 7.513, 21.557], [6.276, 2.753, 17.137], [6.399, 7.82, 17.86], [0.394, 2.107, 17.633], [7.977, 4.014, 21.558], [6.581, 9.346, 19.882], [3.982, 4.014, 23.139], [6.566, 5.767, 22.043], [10.165, 0.77, 15.905], [9.373, 4.91, 17.506], [5.449, 7.515, 21.749], [-0.117, 2.264, 23.559], [-0.118, 9.265, 23.562], [2.24, 4.623, 15.777], [4.152, 4.156, 15.488], [4.34, 2.518, 16.931], [3.751, 9.021, 18.568], [6.563, 5.781, 19.969], [2.728, 0.515, 21.55], [5.13, 9.263, 23.564], [7.363, 10.754, 17.704], [9.234, 4.014, 23.139], [-0.085, 5.697, 16.046], [1.315, 5.769, 22.037], [1.378, 9.328, 19.988], [7.464, 4.887, 17.754], [0.96, 8.063, 17.623], [1.319, 2.266, 22.036], [0.198, 7.517, 21.746], [0.336, 3.989, 18.489], [6.569, 2.264, 22.044], [4.339, 3.839, 18.751], [6.903, 2.16, 19.876], [5.537, 9.848, 18.169], [6.323, 3.898, 19.038], [5.454, 4.015, 21.752], [9.724, 1.394, 18.982], [1.318, 9.267, 22.035], [0.203, 0.516, 21.746], [-0.12, 5.766, 23.562], [5.127, 5.766, 23.565], [3.61, 3.562, 12.39], [2.301, 4.239, 19.189], [9.232, 7.515, 23.139], [7.98, 0.508, 21.558], [4.351, 0.991, 18.373], [9.297, 3.048, 16.649], [2.547, 5.54, 17.598], [8.231, 10.876, 19.524], [2.726, 4.017, 21.555], [9.236, 0.512, 23.138], [7.94, 5.767, 23.512], [7.943, 2.267, 23.514], [0.341, 7.677, 19.453], [2.686, 5.77, 23.508], [4.783, 6.956, 15.892], [7.755, 1.429, 13.933], [6.567, 9.265, 22.042], [2.722, 7.524, 21.553], [0.201, 4.017, 21.746], [2.69, 2.267, 23.508], [3.979, 7.516, 23.137], [5.13, 2.264, 23.565], [7.601, 7.426, 19.443], [1.388, 5.939, 19.941], [7.94, 9.264, 23.515], [0.769, 9.573, 16.316], [10.202, 6.372, 13.504], [2.547, 9.16, 15.75], [7.807, 1.633, 16.127], [1.508, 10.867, 17.73], [10.255, 1.828, 13.961], [2.273, 3.008, 17.099], [9.134, 8.956, 19.468], [5.591, 9.353, 16.118], [3.069, 7.528, 17.122], [8.084, 9.44, 13.052], [5.46, 5.291, 14.324], [5.664, 0.102, 13.135], [8.45, 7.565, 13.698], [9.28, 6.481, 18.88], [4.067, 10.003, 14.592], [4.323, 1.306, 15.433], [1.198, 4.596, 12.6], [4.6, 1.837, 12.733]]}, "run_times": ["melt and quench of 2 cells with the learned potential PET-MAD, 64 runs (162 atoms): 2,066 to 5,110 s each on 4 vCPUs (AMD EPYC, Intel Xeon).", "r²SCAN relaxation in VASP, 114 runs (162 atoms): 1,235 to 19,064 s each on 16 vCPUs (AMD EPYC, Intel Xeon).", "HSE06 single point in VASP, 3 runs (162 atoms): 1,603 to 1,974 s each on 16 vCPUs (AMD EPYC)."]}